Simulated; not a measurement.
{"kind": "a ferroelectric domain wall's energy and its barrier to moving", "material": "HfO₂", "phase": "the polar orthorhombic phase (Pca2₁), with its long axis a, its polar and spacer layers of oxygen stacked along b, and its polar axis c. Its non-polar parent is taken as the cubic fluorite", "condition": "a bulk crystal strained across its polar axis, by −3% in both directions, with c relaxed, as in a film", "wall": "180° wall on (010), with the tetragonal pattern kept and the polar layers shifted by half a cell", "domains": "B is A under the operation (a,−b,−c) about a cation's site of the cubic fluorite. The tetragonal pattern is the oxygen columns' alternating shift along a.", "route": "As the wall moves, each oxygen stays within its own tetrahedron of cations.", "method": "Plane-wave PAW DFT at 0 K, with no applied field and no zero-point energy, in our DFT code, whose builds are named with the runs below. The main method is r²SCAN+rVV10, on whose forces the structures were relaxed. The periodic cell has 132 sites and two walls, and is 54 Å long. Its first two vectors are the single domain's, and its third was free, under that domain's own stress, so that the energies are enthalpies. The two domains were joined at a plane and relaxed, from 1 start. The learned potential PET-MAD then relaxed 15 shaken or shifted copies of one wall, and DFT tried 2 of the other forms that it found. The step is a climbing elastic band of 9 images, on which one wall moves by 4.87 Å to its next like place, everywhere at once. PET-MAD relaxed 6 starting paths, and DFT 1 of them, with steps that the potential proposed. For those starts and steps, a rough term for long-range electric fields was added to the potential. All that was done again in r²SCAN and PBEsol, each from its own relaxed crystal. The values in LDA and HSE06 are single points on the main method's structures, stretched to each one's own lattice, which tend to agree better than separate relaxations would. Our DFT code's energies are on a 4×4×1 k-mesh through Γ, where the relaxations had it shifted, at a cutoff of 540 eV (510 in HSE06). Its search for lower electronic states was on for each of those points, which were closed shells, without spin. A real wall moves far more easily, by small nuclei and with the help of heat.", "numerical_checks": "In a few early wurtzites and PbTiO₃, VASP's wall energies and barriers on the same structures lay within 3% of these. In 19 walls a search three times as wide changed no energy by over 0.1%, and lowered no barrier by over 3.4 mJ/m² (7%). In short cells of 17 wurtzites and PbTiO₃ the RPA's wall energies lay 3 to 14% over r²SCAN's, and its barriers within 9%. In AgI, CuI and CuBr its energies were 25 to 290% higher, and its barriers up to 41%. In nine fluorites its energies lay within 3%, but for the Pbca wall's, which were about 10 mJ/m² (35 to 71%) lower, and its barriers were up to 54% higher. In longer cells GaN's values moved by under 1%, and the energy and barrier of PbTiO₃'s 90° wall by 1.5 and 11%.", "series": ["The 180° wall on (010), with the tetragonal pattern kept and the polar layers shifted by half a cell, moving so that each oxygen stays within its own tetrahedron of cations, in bulk HfO₂ that is strained across its polar axis, changing the biaxial strain"], "lab_check": "No measured wall energy, barrier or binding energy was found for HfO₂ or ZrO₂, so these values are unchecked. Of the first twelve 180° walls calculated in Hf₀.₅Zr₀.₅O₂, the main method's lowest is the one that is locally Pbca, which is the one that has been imaged (PMC8814215). That is a weak test, since earlier calculations agree. A preprint's line scans find more La at two of HfO₂'s walls than in the domains (arXiv:2603.15041), and our mark, set beforehand, was that La paired with a vacancy binds by over 0.05 eV at more than half of the walls. It does so at four of the six that were calculated, one of them by only 0.07 eV, and the other two give no binding, since the vacancy hops. That too is weak, as it tests only a sign, and our rule for telling a hop was settled after those runs.", "wall_energy_mJ_per_m2": {"r²SCAN+rVV10": 480.9, "r²SCAN": 464.0, "PBEsol": 437.3, "LDA": 445.0, "HSE06": 429.3}, "barrier_to_one_step_mJ_per_m2": {"r²SCAN+rVV10": 115.9, "r²SCAN": 108.0, "PBEsol": 103.9, "LDA": 86.2, "HSE06": 104.0}, "agreement": "The methods agree on the sign of the wall's energy, and span 11% of the largest value. The methods agree on the sign of the barrier, and span 26% of the largest value.", "frame": "The wall lies in the xy plane, with the domain A above it and B below, and a step moves it upwards, so that B grows. From the non-polar parent, A's cations are shifted against its anions towards +x, and B's towards −x, and at a 90° wall both towards +z as well. A row is a line of atoms along x.", "in_r²SCAN+rVV10": {"single_domain": {"lattice_Å": {"a": 5.074, "b": 4.867, "c": 5.148}, "tensile_stress_GPa": {"a": -17.2, "b": -15.8, "c": 0.0}, "change_of_polarisation_as_the_wall_passes_by_Berry_phases_µC_per_cm2": 126.9}, "expansion_across_the_wall_pm": 10, "offset_of_A's_cation_lattice_from_B's_along_x_and_y_pm": [-2, 0], "rows_across_the_wall": {"columns": "element, height above the wall (Å), shift along x (Å) from the middle of its four cations in the cubic parent", "rows": ["O -8.5 0.603", "O -8.5 0.609", "O -6.1 0.006", "O -6.1 0.004", "O -3.6 0.469", "O -3.6 0.563", "O -1.2 0.074", "O -1.2 -0.046", "O 1.2 -0.075", "O 1.2 0.046", "O 3.7 -0.468", "O 3.7 -0.563", "O 6.1 -0.006", "O 6.1 -0.004", "O 8.5 -0.604", "O 8.5 -0.611"]}, "bonds_and_charges": {"about": "An ion's neighbours are the counter-ions within 1.27 times the mean of its three shortest bonds.", "in_a_domain": {"Hf": {"ions_by_number_of_neighbours": {"7": 4}, "shortest_mean_longest_bond_Å": [2.0, 2.117, 2.186], "least_and_most_Bader_charge": [2.72, 2.72]}, "O": {"least_and_most_Bader_charge": [-1.37, -1.35]}}, "within_2.9_Å_of_the_wall": {"Hf": {"ions_by_number_of_neighbours": {"7": 4, "8": 2}, "shortest_mean_longest_bond_Å": [2.003, 2.15, 2.342], "least_and_most_Bader_charge": [2.73, 2.73]}, "O": {"least_and_most_Bader_charge": [-1.38, -1.36]}}, "the_same_at_the_top_of_the_step": {"Hf": {"ions_by_number_of_neighbours": {"7": 2, "8": 4}, "shortest_mean_longest_bond_Å": [2.006, 2.179, 2.577], "least_and_most_Bader_charge": [2.72, 2.76]}, "O": {"least_and_most_Bader_charge": [-1.38, -1.35]}}}, "step": {"wall's_area_in_the_cell_Å2": 26.1, "images'_energies_meV": [0, 23, 79, 129, 161, 182, 189, 172, 107, 29, 0], "share_of_the_step's_dipole_by_formal_charges": [0.0, 0.07, 0.16, 0.24, 0.32, 0.4, 0.49, 0.65, 0.8, 0.93, 1.0], "furthest_move": "O, by 0.84 Å", "order": "The cell's 4 moving rows go one after another.", "field_that_would_tilt_every_image_below_the_start_to_first_order_MV_per_cm": 5.3}}, "in_r²SCAN": {"lattice_Å": {"a": 5.089, "b": 4.879, "c": 5.161}, "tensile_stress_GPa": {"a": -16.7, "b": -15.6, "c": 0.0}, "change_of_polarisation_as_the_wall_passes_by_Berry_phases_µC_per_cm2": 124.2}, "in_PBEsol": {"lattice_Å": {"a": 5.071, "b": 4.867, "c": 5.149}, "tensile_stress_GPa": {"a": -16.3, "b": -15.0, "c": 0.0}, "change_of_polarisation_as_the_wall_passes_by_Berry_phases_µC_per_cm2": 127.2}, "band_edges": {"about": "On the k-mesh, with the potentials lined up in the middles of the domains.", "r²SCAN+rVV10": {"gap_of_a_single_domain_eV": 4.9, "gap_of_the_cell_with_walls_eV": 4.83, "shifts_of_its_valence_and_conduction_edges_eV": [0.08, 0.01]}, "HSE06": {"gap_of_a_single_domain_eV": 6.05, "gap_of_the_cell_with_walls_eV": 5.971, "shifts_of_its_valence_and_conduction_edges_eV": [0.09, 0.01]}}, "structure_in_r²SCAN+rVV10": {"about": "The atoms within 5.5 Å of the plane where the domains were joined, in Å.", "cell": [[5.148, 0.0, 0.0], [0.0, 5.074, 0.0], [-0.001, 0.0, 53.739]], "atoms": ["Hf 0.006 0.162 -4.995", "Hf 2.580 2.376 -4.995", "O 1.802 0.707 -3.989", "O 4.377 1.831 -3.989", "O 1.897 3.227 -3.344", "O 4.471 4.386 -3.344", "Hf 0.087 2.657 -2.380", "Hf 2.661 -0.119 -2.379", "O 1.405 1.398 -1.289", "O 3.980 1.140 -1.289", "O 1.285 4.012 -1.157", "O 3.859 3.600 -1.157", "Hf 0.001 0.046 0.009", "Hf 2.576 2.491 0.009", "O 1.171 1.139 1.307", "O 3.745 1.397 1.307", "O 1.292 3.599 1.175", "O 3.866 4.011 1.175", "Hf -0.084 2.656 2.398", "Hf 2.490 -0.120 2.398", "O 0.775 1.830 4.007", "O 3.349 0.706 4.007", "O 0.680 4.384 3.363", "O 3.255 3.226 3.363", "Hf -0.003 0.161 5.013", "Hf 2.571 2.375 5.013"]}, "run_times": ["r²SCAN+rVV10 relaxation of the unit cell in our DFT code, with starts or steps proposed by the learned potential PET-MAD, and its Berry phases, 2 runs (12 atoms): 73 to 81 s each on 8 vCPUs (AMD EPYC).", "r²SCAN+rVV10 relaxations and elastic bands of a clean wall in our DFT code, with starts or steps proposed by the learned potential PET-MAD and a rough term for long-range fields (132 atoms): 6,535 s on 16 vCPUs (AMD EPYC).", "r²SCAN+rVV10 single points in our DFT code, with a search for lower electronic states (132 atoms): 1,463 s on 16 vCPUs (AMD EPYC).", "LDA relaxation of the unit cell in our DFT code, with starts or steps proposed by the learned potential PET-MAD, and its Berry phases, 2 runs (12 atoms): 55 to 117 s each on 8 vCPUs (AMD EPYC).", "LDA single points in our DFT code, with a search for lower electronic states (132 atoms): 338 s on 16 vCPUs (AMD EPYC).", "HSE06 relaxation of the unit cell in our DFT code, with starts or steps proposed by the learned potential PET-MAD, 2 runs (12 atoms): 63 to 98 s each on 8 vCPUs (AMD EPYC).", "HSE06 single points in our DFT code, with a search for lower electronic states (132 atoms): 170 s on one H200.", "r²SCAN relaxation of the unit cell in our DFT code, with starts or steps proposed by the learned potential PET-MAD, and its Berry phases, 2 runs (12 atoms): 61 to 109 s each on 8 vCPUs (AMD EPYC).", "r²SCAN relaxations and elastic bands of a clean wall in our DFT code, with starts or steps proposed by the learned potential PET-MAD and a rough term for long-range fields (132 atoms): 7,878 s on 16 vCPUs (AMD EPYC).", "r²SCAN single points in our DFT code, with a search for lower electronic states (132 atoms): 1,191 s on 16 vCPUs (AMD EPYC).", "PBEsol relaxation of the unit cell in our DFT code, with starts or steps proposed by the learned potential PET-MAD, and its Berry phases, 2 runs (12 atoms): 63 to 84 s each on 8 vCPUs (AMD EPYC).", "PBEsol relaxations and elastic bands of a clean wall in our DFT code, with starts or steps proposed by the learned potential PET-MAD and a rough term for long-range fields (132 atoms): 5,337 s on 16 vCPUs (AMD EPYC).", "PBEsol single points in our DFT code, with a search for lower electronic states (132 atoms): 294 s on 16 vCPUs (AMD EPYC)."]}